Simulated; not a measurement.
{"material": "amorphous SiO₂/largely crystalline HfO₂ with an oxide layer of 75% Sm and 25% Zr", "family": "dipole layers between amorphous silica and largely crystalline hafnia", "design": {"dopant": "Zr", "codopant": "Sm", "share": 75}, "added_cations_1e14_per_cm2": {"Sm": 5.44, "Zr": 1.81}, "method": "Learned potentials made this structure. NEP89 quenched the two films, and PET-MAD relaxed them, and then, with every mass set to 25 u, melted the middle of the stack at 5000 K, held it at 3200 K for 4.5 ps, cooled it to 1400 K in 9 ps and then to 100 K, and relaxed it. r²SCAN in our DFT code at 500 eV (PAW, Γ point, dipole correction) then relaxed it for up to 12 steps, towards 0.12 eV/Å. Atoms tagged 0 stayed where the potentials put them, and those tagged 2 moved as one body. The undoped stacks' and crystalline oxides' values were calculated beforehand in our DFT code, with the same PAW files. A threshold shift is the vacuum step of a blank, which is the same stack with a layer of HfO₂, less this stack's. The learned potential is poor for open 4f shells, so it melted Y in place of Sm, and only the DFT relaxation tells the two apart. There Sm is trivalent, with its 4f electrons held in the core, so their levels are left out of the gap.", "check_against_measurements": "This method missed its check: for six elements, differences between mean shifts were 0.32 V off, where 0.25 was allowed and predicting no change gives 0.44. That supports a large change's direction, and not its size. The other quantities are unchecked. No measured shift was compared for Sm. No measured shift was compared for Zr.", "limits": "There is no silicon channel, gate metal or fixed charge, and the layer was put at the interface by hand. The potentials have no explicit long-range electrostatics. PET-MAD's energies favour large dipoles more than r²SCAN's do, so it probably exaggerates differences between layers. The slab's free faces can set its gap. The melt's height is fixed by an assumed volume for each oxide, which the added thickness mostly repeats.", "note": "This is one small glass. Its step scatters from glass to glass by 0.6 to 1.2 V, depending on the layer, so only the mean of many is a prediction. A state's shares are as our DFT code divides it among the atoms, and another division would give other shares.", "caution": "Some of these results are doubtful; see the notes after them.", "zero_of_the_shifts": "The blank only adds HfO₂ to HfO₂, which should shift nothing, yet its vacuum step lies 0.26 ± 0.05 V from that of the stack with no layer, for an unknown cause. So the zero of these shifts is unsure by about that much, and those from the blank were mostly more negative than the measured ones.", "threshold_shift_of_all_cells_V": {"mean": -0.406, "standard_error": 0.067, "cells": 128, "mean_from_the_stack_with_no_layer": -0.142}, "r2SCAN": {"vacuum_step_hafnia_less_silica_eV": -1.515, "slab_gap_eV": 4.212, "highest_filled_state_shares": {"Si": 0.04, "O": 0.95, "Hf": 0.0, "Sm": 0.01, "Zr": 0.0}, "lowest_empty_state_shares": {"Si": 0.02, "O": 0.38, "Hf": 0.15, "Sm": 0.02, "Zr": 0.43}, "threshold_shift_V": 0.036, "largest_force_left_eV_per_angstrom": 0.508, "dopants": {"Sm": {"effective_coordination_number": 5.09, "oxygen_bond_angstrom": 2.314, "share_of_its_oxygens_on_Si": 0.44, "share_of_its_oxygens_on_Hf": 0.48}, "Zr": {"effective_coordination_number": 5.31, "oxygen_bond_angstrom": 2.08, "share_of_its_oxygens_on_Si": 0.36, "share_of_its_oxygens_on_Hf": 0.55}}, "Si_O_Si_bridges": 41, "oxygens_on_one_Si": 14, "O_O_bonds": 0}, "structure_from_the_learned_potentials": {"cell_angstrom": [10.5, 10.5, 29.0], "elements": "Si O Si O O O O O O Si O O Si O O O Si O O O Si O O O Si O O O O O Si O Si Si Si Si Si Si O O O O O Si Si O O O Si O O Si O Si Si O O Si O Si O O O O Si O O O O O Si O O Hf O O O O O O O O Hf Hf O Hf O O Hf O O O O O O O O O Hf Hf Hf Hf Hf Hf Hf O Hf O O O O O Hf Hf Hf Hf O O O Hf O O O Hf O O O Hf O O O O O Hf Hf O O O O Hf O Hf O O O Sm Sm O Sm O O O Sm O O Zr Sm O Sm O O O O O Zr", "tags": "001010011000010001111111000001010000111000110110110101100110010001101110211221221112112121212112221212111221111211212211222211222212122112121221111111111111111111111", "positions_angstrom": [[4.132, 8.754, 5.823], [2.688, 8.373, 5.121], [0.678, 0.847, 14.989], [7.721, 10.191, 6.184], [8.06, 7.717, 14.319], [3.812, 10.216, 6.431], [1.936, 1.716, 5.941], [4.188, 2.679, 10.129], [2.96, 3.006, 13.148], [5.612, 3.394, 6.535], [0.353, 2.418, 8.031], [10.269, 0.332, 6.537], [8.254, 7.881, 8.358], [9.436, 3.095, 10.179], [8.756, 3.938, 7.793], [3.432, 5.638, 8.241], [9.342, 2.672, 8.624], [3.939, 5.204, 14.521], [7.777, 8.767, 11.832], [6.54, 1.729, 10.34], [3.889, 8.882, 10.759], [6.261, 4.356, 10.401], [8.126, 3.896, 12.283], [1.56, 6.512, 10.038], [0.407, 1.832, 6.493], [3.043, 1.366, 8.21], [9.001, 9.326, 8.341], [4.945, 4.82, 6.111], [0.233, 7.231, 5.442], [2.956, 8.637, 12.059], [9.237, 6.753, 5.881], [3.577, 8.002, 9.474], [8.638, 3.799, 6.166], [2.546, 6.866, 8.866], [3.883, 5.871, 6.686], [1.753, 7.31, 5.968], [8.542, 8.853, 13.282], [9.656, 3.912, 11.597], [4.014, 10.486, 10.34], [9.83, 2.774, 5.665], [2.514, 5.866, 5.791], [5.71, 3.415, 8.139], [4.837, 2.842, 15.124], [4.252, 3.763, 13.888], [7.04, 8.724, 5.965], [4.398, 7.901, 15.113], [2.05, 1.602, 10.94], [8.46, 1.379, 8.146], [5.738, 2.98, 9.706], [1.344, 0.846, 13.423], [4.424, 7.41, 6.711], [6.88, 7.593, 11.118], [5.634, 8.903, 5.161], [6.697, 4.599, 11.925], [1.7, 2.166, 12.444], [9.16, 6.843, 7.504], [8.917, 5.226, 5.453], [3.27, 1.392, 9.845], [7.719, 7.304, 9.773], [3.354, 1.25, 6.642], [6.888, 8.104, 7.486], [7.932, 10.33, 13.744], [7.098, 3.296, 5.869], [4.581, 2.198, 6.13], [8.854, 0.055, 7.296], [0.317, 3.022, 12.394], [7.012, 1.818, 16.251], [1.863, 7.658, 7.588], [6.711, 6.264, 12.031], [5.521, 8.539, 11.058], [5.914, 3.102, 16.305], [8.114, 7.74, 5.218], [9.256, 1.524, 23.825], [6.884, 1.538, 18.648], [8.149, 5.102, 20.198], [6.447, 1.522, 23.875], [9.256, 5.027, 23.822], [8.172, 8.645, 20.107], [1.517, 3.273, 22.063], [4.012, 8.523, 23.826], [2.915, 8.379, 20.161], [0.451, 6.756, 18.209], [1.652, 8.5, 18.431], [0.051, 10.271, 23.452], [6.512, 4.638, 16.341], [4.168, 3.211, 19.731], [4.007, 1.529, 23.821], [2.936, 5.076, 20.207], [7.884, 1.524, 22.352], [5.817, 10.313, 18.333], [4.048, 6.772, 21.866], [0.437, 10.075, 18.123], [9.262, 8.525, 23.825], [7.981, 3.328, 18.373], [3.051, 6.617, 18.034], [4.004, 5.027, 23.826], [6.446, 5.022, 23.876], [4.042, 3.28, 21.866], [7.009, 5.161, 18.439], [5.301, 6.773, 23.452], [6.905, 8.573, 18.5], [2.635, 5.025, 22.35], [9.516, 3.294, 19.756], [9.611, 6.795, 19.77], [4.285, 6.757, 19.672], [6.767, 3.274, 22.062], [0.054, 6.774, 23.447], [5.383, 2.87, 17.843], [7.161, 8.918, 16.392], [8.171, 1.492, 20.231], [2.78, 3.34, 18.298], [9.293, 3.272, 21.868], [1.644, 5.041, 18.546], [10.471, 4.085, 16.004], [7.884, 5.024, 22.351], [4.322, 10.251, 19.774], [9.296, 10.272, 21.868], [1.197, 5.024, 23.873], [5.423, 4.971, 19.65], [9.659, 10.307, 19.706], [1.196, 1.522, 23.879], [6.453, 8.525, 23.877], [6.77, 10.273, 22.06], [5.296, 3.274, 23.45], [2.027, 0.67, 15.834], [4.85, 0.188, 13.307], [6.772, 6.775, 22.065], [5.304, 10.272, 23.45], [1.52, 10.274, 22.063], [4.046, 10.27, 21.869], [0.21, 8.521, 20.027], [9.296, 6.775, 21.865], [1.682, 4.976, 16.333], [2.639, 8.525, 22.352], [2.633, 1.524, 22.352], [2.96, 1.465, 20.166], [0.202, 4.986, 20.032], [1.523, 6.775, 22.058], [1.509, 6.766, 14.144], [0.047, 3.272, 23.452], [0.156, 1.615, 19.722], [7.888, 8.524, 22.353], [1.203, 8.522, 23.875], [3.08, 10.057, 18.244], [8.224, 6.812, 18.238], [6.339, 6.972, 15.556], [0.98, 7.047, 12.004], [8.349, 0.06, 18.026], [3.318, 9.7, 14.183], [5.447, 8.418, 19.935], [5.78, 6.903, 17.843], [0.091, 3.615, 17.905], [1.784, 1.332, 18.132], [10.128, 5.423, 11.691], [5.452, 1.61, 20.059], [8.081, 0.084, 15.886], [10.289, 7.564, 15.301], [9.387, 5.596, 15.621], [6.336, 0.256, 11.899], [10.114, 8.536, 13.085], [10.344, 2.221, 15.232], [1.696, 8.178, 16.309], [10.043, 10.17, 15.367], [5.548, 3.966, 12.888], [2.856, 6.596, 15.641]]}, "structure_after_r2SCAN": {"cell_angstrom": [10.5, 10.5, 29.0], "elements": "Si O Si O O O O O O Si O O Si O O O Si O O O Si O O O Si O O O O O Si O Si Si Si Si Si Si O O O O O Si Si O O O Si O O Si O Si Si O O Si O Si O O O O Si O O O O O Si O O Hf O O O O O O O O Hf Hf O Hf O O Hf O O O O O O O O O Hf Hf Hf Hf Hf Hf Hf O Hf O O O O O Hf Hf Hf Hf O O O Hf O O O Hf O O O Hf O O O O O Hf Hf O O O O Hf O Hf O O O Sm Sm O Sm O O O Sm O O Zr Sm O Sm O O O O O Zr", "tags": "001010011000010001111111000001010000111000110110110101100110010001101110211221221112112121212112221212111221111211212211222211222212122112121221111111111111111111111", "positions_angstrom": [[4.132, 8.754, 5.823], [2.688, 8.373, 5.121], [0.666, 0.958, 14.688], [7.721, 10.191, 6.184], [8.565, 7.858, 13.994], [3.812, 10.216, 6.431], [1.936, 1.716, 5.941], [4.269, 2.71, 10.149], [2.959, 3.103, 12.977], [5.612, 3.394, 6.535], [0.353, 2.418, 8.031], [10.269, 0.332, 6.537], [8.254, 7.881, 8.358], [9.448, 3.077, 10.176], [8.756, 3.938, 7.793], [3.432, 5.638, 8.241], [9.342, 2.672, 8.624], [3.986, 5.386, 14.047], [7.707, 8.82, 11.736], [6.699, 1.898, 10.249], [3.884, 8.944, 10.707], [6.298, 4.5, 10.33], [8.137, 3.942, 12.262], [1.647, 6.336, 10.023], [0.407, 1.832, 6.493], [3.043, 1.366, 8.21], [9.001, 9.326, 8.341], [4.945, 4.82, 6.111], [0.233, 7.231, 5.442], [2.979, 8.749, 12.016], [9.237, 6.753, 5.881], [3.487, 8.096, 9.429], [8.638, 3.799, 6.166], [2.546, 6.866, 8.866], [3.883, 5.871, 6.686], [1.753, 7.31, 5.968], [8.817, 9.062, 12.932], [9.613, 4.067, 11.479], [4.043, 10.564, 10.336], [9.83, 2.774, 5.665], [2.514, 5.866, 5.791], [5.71, 3.415, 8.139], [4.768, 3.056, 14.99], [4.254, 3.861, 13.656], [7.04, 8.724, 5.965], [4.555, 7.976, 14.758], [2.013, 1.774, 10.771], [8.46, 1.379, 8.146], [5.794, 3.082, 9.694], [1.22, 1.046, 13.131], [4.424, 7.41, 6.711], [6.856, 7.611, 11.079], [5.634, 8.903, 5.161], [6.732, 4.656, 11.865], [1.674, 2.36, 12.251], [9.16, 6.843, 7.504], [8.917, 5.226, 5.453], [3.304, 1.471, 9.814], [7.705, 7.276, 9.755], [3.354, 1.25, 6.642], [6.888, 8.104, 7.486], [8.151, 10.513, 13.424], [7.098, 3.296, 5.869], [4.581, 2.198, 6.13], [8.854, 0.055, 7.296], [0.391, 3.375, 12.323], [7.148, 2.028, 15.801], [1.863, 7.658, 7.588], [6.698, 6.324, 12.091], [5.482, 8.511, 10.963], [6.064, 3.284, 15.929], [8.114, 7.74, 5.218], [9.643, 1.731, 23.355], [7.208, 1.746, 18.22], [8.508, 5.351, 19.689], [6.834, 1.729, 23.405], [9.644, 5.234, 23.352], [8.53, 8.829, 19.638], [1.904, 3.48, 21.593], [4.399, 8.73, 23.356], [3.296, 8.591, 19.696], [0.782, 6.981, 17.712], [2.04, 8.739, 18.005], [0.438, 10.478, 22.982], [6.66, 4.811, 15.9], [4.559, 3.434, 19.289], [4.394, 1.736, 23.351], [3.31, 5.305, 19.747], [8.272, 1.731, 21.882], [6.134, 10.536, 17.864], [4.435, 6.979, 21.396], [0.724, 10.218, 17.68], [9.65, 8.732, 23.355], [8.324, 3.526, 17.897], [3.37, 6.793, 17.561], [4.391, 5.234, 23.356], [6.833, 5.229, 23.406], [4.429, 3.487, 21.396], [7.394, 5.385, 17.92], [5.688, 6.98, 22.982], [7.23, 8.795, 18.023], [3.023, 5.231, 21.88], [9.852, 3.47, 19.287], [9.961, 7.013, 19.312], [4.663, 6.948, 19.182], [7.154, 3.481, 21.592], [0.441, 6.98, 22.977], [5.697, 3.066, 17.507], [7.44, 9.101, 15.937], [8.52, 1.704, 19.77], [3.186, 3.604, 17.861], [9.68, 3.479, 21.398], [1.992, 5.214, 18.092], [10.676, 4.13, 15.589], [8.271, 5.231, 21.881], [4.668, 10.47, 19.306], [9.683, 10.479, 21.398], [1.585, 5.231, 23.403], [5.819, 5.187, 19.167], [9.979, 10.48, 19.26], [1.584, 1.729, 23.409], [6.84, 8.732, 23.407], [7.158, 10.479, 21.59], [5.684, 3.481, 22.98], [2.063, 0.987, 15.46], [4.985, 0.397, 13.329], [7.159, 6.982, 21.595], [5.691, 10.479, 22.98], [1.907, 10.481, 21.593], [4.434, 10.477, 21.399], [0.585, 8.7, 19.603], [9.684, 6.982, 21.395], [1.904, 5.058, 15.946], [3.026, 8.732, 21.882], [3.02, 1.731, 21.882], [3.336, 1.681, 19.711], [0.542, 5.184, 19.54], [1.91, 6.982, 21.588], [1.372, 6.846, 14.047], [0.434, 3.479, 22.982], [0.476, 1.778, 19.355], [8.276, 8.731, 21.883], [1.591, 8.729, 23.405], [3.422, 10.274, 17.763], [8.627, 7.091, 17.696], [6.559, 7.11, 15.01], [0.888, 7.172, 11.875], [8.647, 0.256, 17.589], [3.338, 9.864, 14.119], [5.799, 8.632, 19.464], [6.137, 7.097, 17.418], [0.481, 3.654, 17.489], [2.057, 1.619, 17.705], [9.856, 5.626, 11.409], [5.823, 1.798, 19.658], [8.295, 0.346, 15.468], [10.345, 7.696, 15.55], [9.474, 5.533, 15.581], [6.378, 0.352, 11.768], [10.266, 9.033, 12.32], [10.138, 2.178, 15.067], [2.054, 8.485, 15.906], [10.218, 10.149, 15.012], [5.599, 3.893, 12.727], [2.978, 6.718, 15.256]]}, "notes_on_the_results": {"known_limit": "Where our DFT code holds a lanthanide's 4f shell in the core, it uses pslibrary's PAW files with an added f projector. That projector was set by agreement with VASP, so a repeat in VASP isn't wholly independent. "}, "run_times": ["melt and quench of 2 cells with the learned potential PET-MAD, 64 runs (165 atoms): 2,221 to 6,675 s each on 4 vCPUs (AMD EPYC, Intel Xeon).", "r²SCAN relaxation in our DFT code, 128 runs (165 atoms): 161 to 1,222 s each on 16 vCPUs (AMD EPYC, Intel Xeon).", "HSE06 single point in our DFT code, 4 runs (165 atoms): 526 to 1,057 s each on 16 vCPUs (AMD EPYC, Intel Xeon)."]}